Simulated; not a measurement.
{"formula": "KNa2Tl3Br6", "space_group": "C2/m", "property": "electric field gradients and quadrupole couplings", "method": {"name": "r²SCAN+rVV10", "program": "dft", "known_error": "In our tests on 74 crystals, 83 quadrupole couplings of various elements lay typically 10% from the measured ones, and within 25% four times in five, though small ones can be far off."}, "notes": ["The gradients are for atoms at rest. Vzz is the tensor's principal value of largest size. A coupling is the size of eQVzz/h, for the isotope's tabulated quadrupole moment Q (Stone, IAEA, INDC(NDS)-0833, 2021). A site's number counts its element's sites in the structure's order.", "Spin–orbit coupling is left out, which can move the gradients at and beside Tl. In our tests it moved some heavy elements' by next to nothing, and Bi's in Bi₂Se₃ by over half.", "We haven't compared a gradient at Tl1 and Tl2 with measurement, so the known error doesn't cover it.", "The remaining notes are on the crystal's structure and ground state.", "Without spin–orbit coupling, the gap in r²SCAN+rVV10 of a halide of Tl or Pb is typically about 10% too narrow.", "With spin–orbit coupling a gap in r²SCAN+rVV10 is usually too narrow, so it needn't be nearer the real one than the gap without."], "structure": {"cell": {"a": 19.766, "b": 4.441, "c": 9.14, "beta": 105.37}, "sites": [["K", "2a", 0, 0, 0], ["Na", "4i", 0.3288, 0, 0.6634], ["Tl", "2c", 0, 0, 0.5], ["Tl", "4i", 0.3369, 0, 0.1747], ["Br", "4i", 0.1703, 0, 0.106], ["Br", "4i", 0.1743, 0, 0.5647], ["Br", "4i", 0.4838, 0, 0.7463]], "relaxed_in": "r²SCAN+rVV10", "starting_structure": "a calculated one from the Alexandria database"}, "values": {"sites": {"K": {"Vzz_1e21_V_per_m2": 0.95, "asymmetry": 0.6, "isotope": "39K", "quadrupole_coupling_size_MHz": 1.38, "highest_NQR_line_MHz": 0.732}, "Na": {"Vzz_1e21_V_per_m2": -0.27, "asymmetry": 0.56, "isotope": "23Na", "quadrupole_coupling_size_MHz": 0.686, "highest_NQR_line_MHz": 0.361}, "Tl1": {"Vzz_1e21_V_per_m2": 6.54, "asymmetry": 0.64}, "Tl2": {"Vzz_1e21_V_per_m2": -3.78, "asymmetry": 0.73}, "Br1": {"Vzz_1e21_V_per_m2": 0.98, "asymmetry": 0.02, "Vzz_axis": "at 52° to its shortest bond (to Na)", "isotope": "79Br", "quadrupole_coupling_size_MHz": 7.35, "highest_NQR_line_MHz": 3.68}, "Br2": {"Vzz_1e21_V_per_m2": 2.03, "asymmetry": 0.79, "Vzz_axis": "at 62° to its shortest bond (to Na)", "isotope": "79Br", "quadrupole_coupling_size_MHz": 15.2, "highest_NQR_line_MHz": 8.33}, "Br3": {"Vzz_1e21_V_per_m2": 2.27, "asymmetry": 0.49, "Vzz_axis": "at 32° to its shortest bond (to Na)", "isotope": "79Br", "quadrupole_coupling_size_MHz": 17.0, "highest_NQR_line_MHz": 8.82}}}, "ground_state": {"method": "r²SCAN+rVV10", "program": "dft", "energy_above_hull_meV_per_atom": 32, "magnetic_order": "none"}, "notes_on_the_results": {"notes": ["By Löwdin's projections, Br1's p orbital along the axis of Vzz holds 1.84 electrons, and the two across it 1.85 each on average; Br2's p orbital along the axis of Vzz holds 1.83 electrons, and the two across it 1.86 each on average; Br3's p orbital along the axis of Vzz holds 1.85 electrons, and the two across it 1.86 each on average. These counts move charge from anions to cations, so they compare only between sites with like neighbours, and to about 0.03 electron. In our tests an imbalance of under 0.2 electron followed the gradient poorly."]}, "run_times": {"this_property": ["r²SCAN+rVV10 single point with electric field gradients (12 atoms, 108 k-points): 14 s on 16 vCPUs (Intel Xeon).", "r²SCAN+rVV10 single point (12 atoms, 108 k-points): 15 s on 16 vCPUs (Intel Xeon).", "Together these used 7.7 vCPU-minutes."]}}